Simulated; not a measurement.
{"formula": "Ba3Mn3N5", "space_group": "P-1", "property": "effective masses", "method": {"name": "r²SCAN without spin–orbit coupling or phonons, as the bare bands' conductivity masses, averaged over each edge's carriers at 300 K", "program": "The DFT code and BoltzTraP2 26.3.1", "known_error": "We have no test on magnets or on bands as narrow as its holes', whose masses depend strongly on the functional, and whose real carriers often hop as small polarons."}, "notes": ["A carrier's mass is the harmonic mean over directions.", "The distance to the next band is the least at one k-point, among the states within 0.1 eV of the edge.", "The moments are held in their order, which a real crystal may have lost at 300 K. Another order, even of nearly the same energy, can halve or double a heavy mass.", "The remaining notes are on the crystal's structure and ground state.", "r²SCAN can choose the wrong magnetic order, or give one to a crystal that really has none."], "caution": "Some of these results are doubtful; see the notes after them.", "structure": {"cell": {"a": 5.923, "b": 8.029, "c": 8.866, "alpha": 103.99, "beta": 105.7, "gamma": 102.61}, "sites": [["Ba", "2i", 0.1714, 0.3678, 0.3833], ["Ba", "2i", 0.2041, 0.2246, 0.733], ["Ba", "2i", 0.2548, 0.9189, 0.1104], ["Mn", "2i", 0.2024, 0.4885, 0.0905], ["Mn", "2i", 0.4001, 0.8392, 0.4876], ["Mn", "2i", 0.415, 0.6758, 0.8258], ["N", "2i", 0.1752, 0.5759, 0.8959], ["N", "2i", 0.2604, 0.2447, 0.0562], ["N", "2i", 0.2751, 0.0213, 0.4424], ["N", "2i", 0.3477, 0.6689, 0.3079], ["N", "2i", 0.3338, 0.7467, 0.6486]], "relaxed_in": "r²SCAN", "starting_structure": "a calculated one from the Alexandria database"}, "values": {"electron_mass_mₑ": 2.9, "electron_masses_by_direction_mₑ": {"at 17° from [10−1]": 1.7, "at 21° from [101]": 3.5, "at 17° from the normal to the ac plane": 5.9}, "electron_density_of_states_mass_mₑ": 3.6, "effective_density_of_conduction_states_at_300_K_per_cm3": 1.7e+20, "distance_to_the_next_conduction_band_of_its_spin_eV": 0.04, "hole_mass_mₑ": 3.1, "hole_masses_by_direction_mₑ": {"at 4° from c": 1.2, "at 15° from the normal to the ac plane": 8.7, "at 22° from a": 22}, "hole_density_of_states_mass_mₑ": 5.3, "effective_density_of_valence_states_at_300_K_per_cm3": 3e+20, "distance_to_the_next_valence_band_of_its_spin_eV": 0.01}, "ground_state": {"method": "r²SCAN", "program": "dft", "energy_above_hull_meV_per_atom": 62, "magnetic_order": "antiferromagnetic"}, "notes_on_the_results": {"notes": ["The gap of these bands, 0.23 eV, is well under HSE06's, 1.08, but HSE06 can overstate the gaps of such compounds, so either may be the nearer.", "The real crystal may be a metal, without these band edges.", "The magnetic cell is twice as large as the crystal's primitive cell. That folds the bands, so the next band can be the same one, brought from another wavevector.", "The remaining notes are on the crystal's structure and ground state.", "Calculated moments can open a gap as narrow as this crystal's in one that is really a metal, as r²SCAN's do in TaSe₂, though a real gap may also be wider."]}, "run_times": {"this_property": ["r²SCAN single point with band energies, 8 runs (44 atoms, 60 k-points, spin-polarised): from 80 s (bands at 1 k-point) to 5.4 min (bands at 283 k-points) on 16 vCPUs (AMD EPYC), summing to 28 min.", "BoltzTraP2, band interpolation and Boltzmann transport (44 atoms, 20 bands, 550 irreducible k-points): 8 s on 4 vCPUs (AMD EPYC).", "Together these used 7.4 vCPU-hours."]}}